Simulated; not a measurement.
{"formula": "Cs6InAs3", "space_group": "P2_1/m", "property": "dielectric response", "method": {"name": "r²SCAN perturbation theory for the field, and r²SCAN+rVV10 finite displacements for the vibrations, at 0 K", "program": "dft", "known_error": "In our tests against measurements, in r²SCAN, electronic permittivities of main-group and closed-shell compounds were typically 4% too high (65 crystals), and static ones under 20 were 4% off (85, mostly measured at room temperature)."}, "notes": ["In our tests on crystals that have gaps under 1.5 eV and no Pb or Bi, the electronic permittivity was up to 40% off.", "The indices and the reflectance, at normal incidence, hold well below the gap and above the vibrations, and the polarisability is by Clausius and Mossotti's relation. A single permittivity is a mean over directions, and the single index and the reflectance follow from the mean electronic permittivity. The principal indices are listed lowest first, and the birefringence is their spread.", "Tensors have x along a and y in the plane of a and b, and a Born tensor is that of the atom at its site's listed position, with a row for each direction of the field. An element's sites are numbered in the structure's order.", "The listed frequencies are harmonic, at Γ and transverse, with each degenerate set given once. Stability away from Γ wasn't calculated.", "The remaining notes are on the crystal's structure and ground state.", "The gap in r²SCAN+rVV10 is typically 20 to 30% too narrow, by our tests."], "caution": "Some of these results are doubtful; see the notes after them.", "structure": {"cell": {"a": 10.403, "b": 6.306, "c": 12.141, "beta": 101.38}, "sites": [["Cs", "2e", 0.0389, 0.25, 0.0748], ["Cs", "2e", 0.055, 0.25, 0.4529], ["Cs", "2e", 0.3718, 0.25, 0.985], ["Cs", "2e", 0.3852, 0.25, 0.3261], ["Cs", "2e", 0.4055, 0.25, 0.6374], ["Cs", "2e", 0.7443, 0.25, 0.2163], ["In", "2e", 0.8285, 0.25, 0.7225], ["As", "2e", 0.0824, 0.25, 0.7712], ["As", "2e", 0.6872, 0.25, 0.8808], ["As", "2e", 0.71, 0.25, 0.5119]], "relaxed_in": "r²SCAN+rVV10", "starting_structure": "a measured one from the Crystallography Open Database"}, "values": {"static_permittivity": 12.8, "electronic_permittivity": 6.55, "ionic_permittivity": 6.26, "refractive_index": 2.56, "principal_refractive_indices": [2.371, 2.617, 2.678], "birefringence": 0.307, "reflectance_below_the_gap": 0.192, "electronic_polarisability_Å3_per_formula_unit": 60.5, "static_permittivity_tensor": [[13.8, 0, 0.2], [0, 11.9, 0], [0.2, 0, 12.7]], "electronic_permittivity_tensor": [[7.12, 0, 0.12], [0, 5.62, 0], [0.12, 0, 6.9]], "born_charges_e": [{"site": "Cs1", "mean": 1.09, "tensor": [[0.8, 0, 0.25], [0, 1.2, 0], [0.07, 0, 1.28]]}, {"site": "Cs2", "mean": 1.05, "tensor": [[1.0, 0, -0.3], [0, 1.17, 0], [-0.21, 0, 0.99]]}, {"site": "Cs3", "mean": 1.15, "tensor": [[1.33, 0, 0.32], [0, 1.08, 0], [-0.01, 0, 1.02]]}, {"site": "Cs4", "mean": 1.15, "tensor": [[1.02, 0, 0.2], [0, 1.43, 0], [0.29, 0, 1.0]]}, {"site": "Cs5", "mean": 1.17, "tensor": [[1.66, 0, -0.05], [0, 1.03, 0], [0.17, 0, 0.83]]}, {"site": "Cs6", "mean": 1.33, "tensor": [[0.99, 0, -0.18], [0, 1.49, 0], [-0.22, 0, 1.51]]}, {"site": "In", "mean": 1.52, "tensor": [[2.54, 0, -0.16], [0, -0.64, 0], [0.04, 0, 2.65]]}, {"site": "As1", "mean": -2.78, "tensor": [[-3.6, 0, -0.36], [0, -2.27, 0], [-0.3, 0, -2.47]]}, {"site": "As2", "mean": -2.89, "tensor": [[-3.14, 0, 0.52], [0, -2.28, 0], [0.7, 0, -3.24]]}, {"site": "As3", "mean": -2.8, "tensor": [[-2.61, 0, -0.24], [0, -2.21, 0], [-0.51, 0, -3.56]]}], "infrared_active_frequencies_cm-1": [32, 33, 37, 39, 41, 42, 47, 51, 55, 60, 62, 65, 67, 68, 68, 76, 77, 78, 80, 84, 84, 91, 98, 99, 175, 196, 212], "permittivity_that_each_adds": [0.1, 0.11, 0.08, 0.0, 0.07, 0.17, 0.01, 0.12, 0.11, 0.05, 0.39, 0.24, 0.0, 0.06, 0.29, 0.57, 1.82, 0.75, 0.03, 0.11, 0.0, 0.31, 0.03, 0.22, 0.08, 0.28, 0.26], "other_optical_frequencies_cm-1": [27, 32, 33, 35, 37, 47, 49, 52, 55, 58, 60, 61, 62, 63, 66, 71, 72, 75, 75, 81, 82, 87, 89, 94, 102, 104, 105, 179, 197, 206], "highest_polar_longitudinal_frequency_cm-1": 224}, "ground_state": {"method": "r²SCAN+rVV10", "program": "dft", "energy_above_hull_meV_per_atom": 0, "magnetic_order": "none"}, "notes_on_the_results": {"notes": ["The least direct gap is only 1.17 eV in r²SCAN+rVV10, whose gaps are usually too narrow, so the electronic permittivity and the figures that grow with it may be too large. In our tests r²SCAN's ε∞ was 7% above measurement in GaAs, but 29% in Cu₂O, whose band edge has d states.", "Of the 6.26 that the ions add to the mean permittivity, 1.82 comes from the vibration at 77 cm⁻¹ (kinetic energy 64% As and 28% Cs), 0.75 from that at 78 cm⁻¹ (63% Cs, 26% As and 11% In) and 0.57 from that at 76 cm⁻¹ (56% Cs and 35% As). The lowest vibration that adds 0.1 or more is at 33 cm⁻¹ (96% Cs), and adds 0.11. The polar vibrations' mean frequency, weighted by what each adds and taken over inverse squares, is 70 cm⁻¹. That leaves out those under 33 cm⁻¹, which together add only 0.10.", "The lowest optical vibration's kinetic energy is 71% Cs and 29% As, and the highest one's 58% As and 42% In.", "The structure's symmetry forbids piezoelectricity."]}, "run_times": {"this_property": ["r²SCAN+rVV10 finite-difference Γ-point phonons with their ground state (20 atoms, 32 k-points): 10 min on 16 vCPUs (Intel Xeon).", "r²SCAN DFPT permittivity and Born charges with their ground state (20 atoms, 32 k-points, further k-points of its own for the field's response): 5.0 min on 16 vCPUs (Intel Xeon).", "Together these used 4.0 vCPU-hours."]}}